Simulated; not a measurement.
{"formula": "CaMgAu4", "space_group": "P6/mmm", "property": "plasma frequency and Fermi velocity", "method": {"name": "r²SCAN", "program": "The DFT code and BoltzTraP2 26.3.1", "known_error": "In our tests on 28 metals, its plasma frequencies missed the measured ones by 13% in the median and were mostly too high, most of all in the magnets Fe and FeSn, at 1.7 and 2.6 times the measured."}, "notes": ["BoltzTraP2 interpolated the bands from 2205 irreducible k-points. The sums over the Fermi surface are at 300 K, without spin–orbit coupling. The plasma frequency is Drude's, unscreened. All electrons are taken to have one mean free path λ, which isn't calculated. Correlations that make electrons heavier are left out."], "values": {"plasma_frequency_eV": 6.97, "rms_fermi_velocity_1e5_m_per_s": 10.9, "resistivity_times_mean_free_path_1e-16_ohm_m2": 11.3, "lowest_plasma_frequency_eV": 5.25, "highest_plasma_frequency_eV": 7.68, "resistivity_times_mean_free_path_along_best_axis_1e-16_ohm_m2": 9.12, "resistivity_times_mean_free_path_along_worst_axis_1e-16_ohm_m2": 21.6}, "structure": {"cell": {"a": 4.646, "c": 6.659}, "sites": [["Ca", "1a", 0, 0, 0], ["Mg", "1b", 0, 0, 0.5], ["Au", "4h", "1/3", "2/3", 0.2762]], "relaxed_in": "r²SCAN", "starting_structure": "a calculated one from the Alexandria database"}, "ground_state": {"method": "r²SCAN", "program": "dft", "energy_above_hull_meV_per_atom": 82, "magnetic_order": "none"}, "notes_on_the_results": {"notes": ["The plasma frequency is 7.68 eV in the ab plane and 5.25 along c, with a root mean square of 6.97. On their own k-mesh, these sums have 0.33 states per eV and atom at the Fermi level.", "The resistivity times λ is 9.12 × 10⁻¹⁶ Ω m² in the ab plane and 21.6 along c, with a harmonic mean of 11.3."]}, "run_times": {"this_property": ["r²SCAN single point with band energies, 2 runs (6 atoms, 486 k-points): 12 s (bands at 56 k-points) and 17 s (bands at 144 k-points) on 4 vCPUs (Intel Xeon).", "r²SCAN single point with band energies, 8 runs (6 atoms, 486 k-points): from 4 s (bands at 320 k-points) to 17 s (bands at 1,102 k-points) on 16 vCPUs, summing to 89 s.", "BoltzTraP2, band interpolation and Boltzmann transport, 5 runs (6 atoms, 4 bands): from 9 s (144 irreducible k-points) to 71 s (2,205 irreducible k-points) on 4 vCPUs (AMD EPYC), summing to 2.0 min.", "Together these used 34 vCPU-minutes."]}}